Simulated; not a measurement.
{"formula": "LaCuAu", "space_group": "P-6m2", "property": "plasma frequency and Fermi velocity", "method": {"name": "r²SCAN", "program": "The DFT code and BoltzTraP2 26.3.1", "known_error": "In our tests on 28 metals, its plasma frequencies missed the measured ones by 13% in the median and were mostly too high, most of all in the magnets Fe and FeSn, at 1.7 and 2.6 times the measured."}, "notes": ["BoltzTraP2 interpolated the bands from 243 irreducible k-points. The sums over the Fermi surface are at 300 K, without spin–orbit coupling. The plasma frequency is Drude's, unscreened. All electrons are taken to have one mean free path λ, which isn't calculated. Correlations that make electrons heavier are left out."], "structure": {"cell": {"a": 4.496, "c": 3.87}, "sites": [["La", "1a", 0, 0, 0], ["Cu", "1d", "1/3", "2/3", 0.5], ["Au", "1f", "2/3", "1/3", 0.5]], "relaxed_in": "r²SCAN", "starting_structure": "a calculated one from the Alexandria database"}, "values": {"plasma_frequency_eV": 5.0, "rms_fermi_velocity_1e5_m_per_s": 6.03, "resistivity_times_mean_free_path_1e-16_ohm_m2": 12.5, "lowest_plasma_frequency_eV": 4.2, "highest_plasma_frequency_eV": 5.35, "resistivity_times_mean_free_path_along_best_axis_1e-16_ohm_m2": 11.1, "resistivity_times_mean_free_path_along_worst_axis_1e-16_ohm_m2": 16.6}, "ground_state": {"method": "r²SCAN", "program": "dft", "energy_above_hull_meV_per_atom": 5, "magnetic_order": "none"}, "notes_on_the_results": {"notes": ["The plasma frequency is 5.35 eV in the ab plane and 4.20 along c, with a root mean square of 5.00. On their own k-mesh, these sums have 0.59 states per eV and atom at the Fermi level.", "The resistivity times λ is 11.1 × 10⁻¹⁶ Ω m² in the ab plane and 16.6 along c, with a harmonic mean of 12.5."]}, "run_times": {"this_property": ["r²SCAN single point with band energies, 3 runs (3 atoms, 810 k-points): from 10 s (bands at 112 k-points) to 16 s (bands at 320 k-points) on 4 vCPUs (AMD EPYC), summing to 38 s.", "BoltzTraP2, band interpolation and Boltzmann transport, 2 runs (3 atoms, 3 bands): 9 s (243 irreducible k-points) and 12 s (112 irreducible k-points) on 4 vCPUs (AMD EPYC).", "Together these used 3.9 vCPU-minutes."]}}